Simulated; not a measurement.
{"formula": "MoTe2", "space_group": "P6_3/mmc", "property": "a dopant's or impurity's charge states, levels and formation energy", "of": {"defect": "interstitial H"}, "series": ["Guests between the atoms in MoTe2 (P6_3/mmc)", "H between the atoms in different crystals"], "results": {"r²SCAN+rVV10": {"method": {"name": "r²SCAN+rVV10 supercell at one k-point, searched from several starting structures in PBEsol, corrected for its size, and set against HSE06's band edges, with the energies of the states that are stable or nearly so from a larger supercell of 114 atoms at four k-points", "program": "VASP 6.6.1 for the supercells and the alignment of the band edges, and our DFT code for the host's permittivities, gap in HSE06 and competing phases, with our own scripts for the search, the relaxations and the size correction", "known_error": "As it's run here, 10 levels of interstitial hydrogen were 0.07 eV from measured ones on average, or 25% of their mean depth, and mostly too deep. The tests of the method as it's run here weren't blind: the calculation, and our rules for which values count, were refined after results on those cases had been seen, though nothing was fitted to them. With earlier builds and no larger supercell, a blind test passed our mark on hydrogen in eight semiconductors, whose depths were 0.07 eV from measured ones on average (17% of the mean depth). Formation energies were checked only for 8 interstitial 3d metals in Si, and were 0.43 eV (16%) from measured ones on average, and mostly too low.", "formation_energies": "They are VASP's, all lowered by 0.01 eV, which is our DFT code's difference from it on single points at a charge of +1, each with its own elements. That is because VASP's PAW files here are lighter."}, "values": {"host_band_gap_in_HSE06_eV": 1.19, "stable_charges": [1, 0], "transition_levels": [{"charges": "+1/0", "above_valence_band_eV": 1.02, "below_conduction_band_eV": 0.17}], "formation_energy_with_fermi_level_at_valence_band_top_eV": {"+1": 0.4, "0": 1.41, "-1": 2.74}, "formation_energy_with_fermi_level_in_mid_gap_eV": 0.99, "growth_for_these_energies": {"favours_the_defect": "most", "chemical_potentials_from_elements_at_0_K_eV": {"H": -0.71}, "in_equilibrium_with": ["H₂ gas at 1000 K and 1 bar"]}, "unpaired_electrons": {"+1": 0, "0": 1}}, "bader_charges": {"method": "Bader's partition of r²SCAN+rVV10's density in our DFT code, on VASP's structures and spins, in units of e. They are usually much smaller than formal charges.", "by_the_cell's_charge": {"+1": {"guest": -0.37, "nearest_neighbours": [{"element": "Mo", "count": 3, "mean_charge": 0.76, "in_the_perfect_crystal": 0.68}]}, "0": {"guest": -0.33, "nearest_neighbours": [{"element": "Mo", "count": 2, "mean_charge": 0.76, "in_the_perfect_crystal": 0.68}]}}}, "second_code": {"method": "Our DFT code repeated the stable states in r²SCAN+rVV10 as single points on VASP's structures and spins, with its own PAW files and its own energies of the elements. It then searched each for a lower electronic state, with the spin free and the atoms held. The structures, the band edges, any change in a larger supercell and any hydrogen-like estimate are taken from the first calculation, so those aren't checked.", "levels_above_valence_band": {"(+1/0)": {"VASP_eV": 1.02, "dft_eV": 1.02, "difference_as_percent_of_the_gap": 0.2}}, "formation_energy_from_the_elements_in_mid_gap": {"VASP_eV": 0.29, "dft_eV": 0.28, "difference_as_percent": -3.8}, "search_by_charge": {"+1": "It found no state more than 0.05 eV lower.", "0": "It found no state more than 0.05 eV lower."}}, "g0w0": {"method": "Our DFT code ran G₀W₀ from r²SCAN, without spin–orbit coupling, on the host's own cell, with a k-mesh of 5×5×2, and on the defect's closed shells, with the supercell's 54 sites and one k-point. A closed shell's quasiparticle gives the level with the atoms held, and our own code corrects that for the cell's size, taking its charge as a point. It also adds the change that treating the layers as dielectric slabs makes to r²SCAN+rVV10's level in that cell. VASP's energy of the relaxation that follows is added where an electron leaves, and subtracted where one arrives. A level that takes several electrons at once is the mean of its steps. These levels weren't converged in the cell's size or checked against measurements, and a d or f level can depend strongly on the functional from which G₀W₀ starts.", "host's_gap_eV": 1.09, "levels": {"(+1/0)": {"r²SCAN+rVV10's_level_as_percent_of_HSE06's_gap": 85, "G₀W₀'s_level_above_its_valence_band_eV": 0.9, "as_percent_of_its_gap": 82, "steps": [{"from_charge": 1, "to_charge": 0, "G₀W₀'s_level_with_the_atoms_held_eV": 1.03, "r²SCAN+rVV10's_relaxation_energy_eV": 0.14, "doubt": "Relaxed from its copy nearest the initial structure, the final state lies 0.07 eV higher in this supercell, so the relaxation energy is unsure by at least that difference.", "change_in_a_larger_supercell_eV": 0.01}]}}}}, "HSE06": {"method": {"name": "HSE06 supercell at one k-point, with the atoms relaxed from where r²SCAN+rVV10 left them after a search in PBEsol, and corrected for its size, with r²SCAN+rVV10's changes of energy in a larger supercell of 114 atoms at four k-points", "program": "Our DFT code, after the semilocal runs in VASP 6.6.1, with our own scripts for the search, the relaxations and the size correction", "known_error": "As it's run here, 10 levels of interstitial hydrogen were 0.06 eV from measured ones on average, or 23% of their mean depth. The tests of the method as it's run here weren't blind: the calculation, and our rules for which values count, were refined after results on those cases had been seen, though nothing was fitted to them. With an earlier build of VASP, no larger supercell and the atoms held, a blind test passed our mark on hydrogen in eight semiconductors, whose depths were 0.09 eV from measured ones on average (20% of the mean depth)."}, "values": {"host_band_gap_eV": 1.21, "stable_charges": [1, 0], "transition_levels": [{"charges": "+1/0", "above_valence_band_eV": 0.8, "below_conduction_band_eV": 0.41}]}}, "DD-RSH-CAM": {"method": {"name": "DD-RSH-CAM supercell at one k-point, with the atoms relaxed from where r²SCAN+rVV10 left them after a search in PBEsol, and corrected for its size, with r²SCAN+rVV10's changes of energy in a larger supercell of 114 atoms at four k-points", "program": "Our DFT code, after the semilocal runs in VASP 6.6.1, with our own scripts for the search, the relaxations and the size correction", "known_error": "As it's run here, 10 levels of interstitial hydrogen were 0.18 eV from measured ones on average, or 67% of their mean depth, and mostly too deep. We count that as a miss. The tests of the method as it's run here weren't blind: the calculation, and our rules for which values count, were refined after results on those cases had been seen, though nothing was fitted to them. With an earlier build of VASP, no larger supercell and the atoms held, a blind test passed our mark on hydrogen in eight semiconductors, whose depths were 0.13 eV from measured ones on average (29% of the mean depth)."}, "values": {"host_band_gap_eV": 1.14, "stable_charges": [1, 0], "transition_levels": [{"charges": "+1/0", "above_valence_band_eV": 0.75, "below_conduction_band_eV": 0.39}]}}}, "formation_energy_from_the_elements_in_mid_gap": {"about": "The guest comes from its element at 0 K, and any atom that it replaces returns to its own, so no compound limits their chemical potentials. The Fermi level is in the middle of HSE06's gap, and each method has its own lowest charge there. The elements have r²SCAN's structures and magnetic orders in each method, but for weak moments and moves worth under 0.05 eV, and any change that r²SCAN found in a larger supercell is added in each. Unless it's noted otherwise, the r²SCAN and rev-vdW-DF2 values are VASP's, shifted by our DFT code's difference from it on single points in r²SCAN. The HSE06 value comes from the same code and supercells as its levels, with no dispersion forces. The rev-vdW-DF2 value comes from single points in VASP on r²SCAN's structures and spins, at each charge within 0.5 eV of the lowest in r²SCAN. HSE06's and rev-vdW-DF2's formation energies haven't been checked against measurements.", "r²SCAN+rVV10": {"program": "VASP, shifted towards our DFT code", "charge": 1, "energy_eV": 0.28}, "HSE06": {"program": "our DFT code", "charge": 1, "energy_eV": 0.45, "by_charge_with_fermi_level_at_valence_band_top_eV": {"+1": -0.16, "0": 0.64}}, "rev-vdW-DF2": {"program": "VASP, shifted towards our DFT code", "charge": 1, "energy_eV": 0.27}, "agreement": {"on_the_sign": "they agree", "spread_eV": 0.18, "spread_as_percent_of_the_mean_size": 54}}, "explaining_quantities": {"about": "These are for the first supercell, and the charges that came out stable, except those whose energy is only an estimate. Each functional relaxes from the last one's structure, and stops once it's predicted to gain under 8 meV more (16 in r²SCAN, after its first step), so distances may be a few hundredths of an Å off its own minimum, or still the last one's. One k-point can split bonds that should be equal, by as much as 6% for a soft centre in a narrow gap, and so a splitting of that size doesn't show a real distortion. A guest's move off its site may be false too. Orbitals are Kohn–Sham ones at the supercell's one k-point, which misses the band edges, and count from that functional's own valence-band top with no correction for the cell's charge, so they aren't transition levels. The nearest atoms needn't all be bonded.", "host_band_edges_on_r²SCAN+rVV10's_structure_with_the_mean_potentials_aligned": {"r²SCAN+rVV10": {"valence_band_top_eV": 0.0, "conduction_band_bottom_eV": 0.86}, "HSE06": {"valence_band_top_eV": -0.25, "conduction_band_bottom_eV": 0.94}}, "host_static_permittivity_in_r²SCAN_principal_values": [8.9, 20.4, 20.4], "r²SCAN+rVV10": {"moments_and_shares": "within VASP's atomic spheres", "by_charge": {"+1": {"no_atom_moved_in_this_functional": true, "nearest_atoms_Å": {"Mo": [1.97, 2.0, 2.03], "Te": [2.73]}, "largest_move_of_a_host_atom_Å": 0.06, "the_cell's_moment_μB": 0, "highest_filled_orbital": {"eV": -0.16, "percent_on_the_guest": 0}, "lowest_empty_orbital": {"eV": 0.88, "percent_on_the_guest": 0}}, "0": {"nearest_atoms_Å": {"Mo": [1.88, 1.89, 2.53], "Te": [2.62]}, "largest_move_of_a_host_atom_Å": 0.19, "the_cell's_moment_μB": 1, "moment_on_the_guest_μB": 0.0, "highest_filled_orbital": {"eV": 0.48, "percent_on_the_guest": 1}, "lowest_empty_orbital": {"eV": 1.04, "percent_on_the_guest": 0}}}}, "HSE06": {"moments_and_shares": "Hirshfeld's and Voronoi's, in our DFT code", "by_charge": {"+1": {"nearest_atoms_Å": {"Mo": [1.99, 2.01, 2.02], "Te": [2.73]}, "largest_move_of_a_host_atom_Å": 0.06, "the_cell's_moment_μB": 0, "highest_filled_orbital": {"eV": -0.17, "percent_on_the_guest": 0}, "lowest_empty_orbital": {"eV": 1.23, "percent_on_the_guest": 2}}, "0": {"nearest_atoms_Å": {"Mo": [1.88, 1.88, 2.6], "Te": [2.59]}, "largest_move_of_a_host_atom_Å": 0.24, "the_cell's_moment_μB": 1, "moment_on_the_guest_μB": 0.01, "highest_filled_orbital": {"eV": 0.12, "percent_on_the_guest": 5}, "lowest_empty_orbital": {"eV": 1.41, "percent_on_the_guest": 2}}}}, "DD-RSH-CAM": {"moments_and_shares": "Hirshfeld's and Voronoi's, in our DFT code", "by_charge": {"+1": {"nearest_atoms_Å": {"Mo": [1.99, 2.0, 2.01], "Te": [2.74]}, "largest_move_of_a_host_atom_Å": 0.06, "the_cell's_moment_μB": 0, "highest_filled_orbital": {"eV": -0.16, "percent_on_the_guest": 0}, "lowest_empty_orbital": {"eV": 1.2, "percent_on_the_guest": 2}}, "0": {"nearest_atoms_Å": {"Mo": [1.88, 1.88, 2.58], "Te": [2.6]}, "largest_move_of_a_host_atom_Å": 0.23, "the_cell's_moment_μB": 1, "moment_on_the_guest_μB": 0.01, "highest_filled_orbital": {"eV": 0.12, "percent_on_the_guest": 5}, "lowest_empty_orbital": {"eV": 1.34, "percent_on_the_guest": 2}}}}}, "structure": {"host": {"relaxed_in": "r²SCAN+rVV10", "relaxed_by": "our DFT code", "cell": {"a": 3.542, "c": 14.181}, "sites": [["Mo", "2c", "1/3", "2/3", 0.25], ["Te", "4f", "1/3", "2/3", 0.6235]], "starting_structure": "a measured one from the Crystallography Open Database"}, "defect_in_r²SCAN+rVV10": {"supercell_vectors_Å": [[10.627, 0.0, 0.0], [5.313, 9.203, 0.0], [0.0, 0.0, 14.181]], "the_16_nearest_atoms_from_the_guest_by_charge_Å": {"+1": [["Mo", 1.7, 1.0, -0.01], ["Mo", -0.06, -2.0, -0.01], ["Mo", -1.78, 0.98, -0.01], ["Te", 1.73, -1.04, -1.84], ["Te", 1.75, -1.05, 1.82], ["Te", -0.05, 2.07, 1.81], ["Te", -0.05, 2.06, -1.84], ["Te", -1.85, -1.05, 1.82], ["Te", -1.85, -1.05, -1.85], ["Mo", 3.49, -2.04, -0.02], ["Mo", -0.04, 4.09, -0.02], ["Mo", -3.59, -2.05, -0.02], ["Te", 3.48, 2.03, 1.78], ["Te", 3.48, 2.03, -1.81], ["Te", -0.05, -4.09, 1.77], ["Te", -0.05, -4.08, -1.8]], "0": [["Mo", 1.7, 0.8, -0.01], ["Mo", -1.72, 0.8, -0.01], ["Mo", -0.01, -2.53, -0.01], ["Te", -0.02, 1.86, 1.85], ["Te", -0.02, 1.86, -1.87], ["Te", 1.73, -1.32, 1.77], ["Te", 1.73, -1.32, -1.79], ["Te", -1.75, -1.31, 1.77], ["Te", -1.75, -1.31, -1.8], ["Mo", -0.02, 3.84, -0.01], ["Mo", 3.53, -2.33, -0.01], ["Mo", -3.54, -2.32, -0.01], ["Te", 3.51, 1.73, 1.8], ["Te", 3.5, 1.73, -1.82], ["Te", -3.55, 1.74, 1.78], ["Te", -3.54, 1.74, -1.8]]}}}, "notes": {"on all the methods": ["Charges from +1 to −1 were calculated, in a supercell of 54 atoms whose images lie 10.6 Å apart. There, at one mean-value k-point, away from Γ, VASP relaxed 53 defect structures with PBEsol, and then, with r²SCAN+rVV10, the best at each charge that the defect held. A relaxation stops, often at its first step in the second functional, once it is predicted to gain under 4 meV more in the first or 8 meV in the second (16 after its first step), and that gain is counted. One that runs out of steps may have up to 50 meV left. The size correction (after Kumagai and Oba) uses a static permittivity of 9 to 20 by axis. That correction takes the crystal as uniform, and served for the search's comparisons of sites, structures and spins in PBEsol and r²SCAN+rVV10, and for relaxation energies. For the formation energies and levels it was then replaced, in each functional and supercell, by a like correction for a Gaussian charge in a stack of dielectric slabs, one for each layer, with 0.5 Å of vacuum between them and the same overall permittivities. That includes a dipole across the nearest gap between layers, whose size was matched to the far atoms' potentials. None of the tests against measurements used the slabs. Of the structures in PBEsol, 36 began from random places, at charges of +1, 0 and −1. Where PBEsol left other forms near the best there, the lowest few were relaxed in r²SCAN+rVV10 too. That stage, with its finds carried to nearby charges, lowered the first supercell's own state by 0.06 eV at 0.", "Each layer's mean position in its plane was held, since in a supercell one defect can make whole layers slide, as it couldn't in a large crystal.", "Only the nearest neighbours are listed, so longer bonds may be left out.", "Every value leaves out spin–orbit coupling, which in r²SCAN+rVV10 hardly changes the host's gap.", "The host was relaxed with its symmetry kept. On a coarser k-mesh that both codes took, VASP's gap with the supercell's PAW files differs from our DFT code's in HSE06 by −0.004 eV (−0.3%), and in DD-RSH-CAM by +0.008 eV (+0.7%).", "DD-RSH-CAM's share of exact exchange comes from the electronic permittivity in r²SCAN, and wasn't made self-consistent. Fitted to the screening in the random-phase approximation on r²SCAN's bands, its inverse range is 1.32 Å⁻¹.", "The search can still miss a lower structure. In 91 settled defects of a random sample, twelve further random starting structures at each charge that they held lowered the least energy at some Fermi level by over 0.1 eV in 11, in r²SCAN's first supercell. The median of those falls was 0.4 eV (17% of the gap), and the largest 1.9 eV. Counting unstable charges too, 27 of 424 states fell by over 0.1 eV. This record's values include no such further random structures.", "At a charge of 0, the stage with random starts replaced the search's earlier state, for a gain of under 0.5 eV. That earlier state didn't go on to any larger supercell or hybrid, where it could be the lower. ", "To scale any error here, 0.1 eV is 8.4% of this crystal's gap in HSE06. The tests and other runs of ours that the methods' notes cite mostly used earlier builds of the programs."], "on r²SCAN+rVV10": ["Aligned by the mean electrostatic potential, HSE06's valence-band top lies 0.25 eV below r²SCAN+rVV10's, and its conduction-band bottom 0.08 eV above r²SCAN+rVV10's, whose gap is 0.86 eV with the supercell's settings. Unless it is said below, a deep level stays put while those edges move, so its depth changes by that edge's shift.", "With r²SCAN+rVV10, VASP also relaxed the states that are stable or nearly so in a larger supercell, of 114 atoms whose images lie 15.4 Å apart, and corrected them likewise. That changed their energies by +0.02 eV at +1, +0.02 eV at 0 and −0.03 eV at −1. In that cell they and the perfect crystal were last relaxed with four k-points in place of one, which by itself changed their energies by up to 0.01 eV. The results include those changes, while the structures and the relaxation that follows a capture are the first cell's. Any other charge takes the change of the nearest one that was repeated. Counting from the valence-band top, the first cell alone gave (+1/0) at 1.01 eV.", "No negative state was found to be stable in the gap (though the crossing (0/−1) lies only 0.14 eV inside the conduction band).", "At a charge of +1, it has 3 Mo at 1.97 to 2.03 Å. At a charge of 0, with one unpaired electron and 59% of the atoms' spin on one Mo, it has 2 Mo at 1.89 Å.", "The atoms then move, by 4.2 amu^½ Å in mass-weighted distance, and give 0.31 eV to phonons, so the emission peaks at 0.71 eV. By the forces that set off that motion, the phonons' mean energy is 20 meV, and so the Huang–Rhys factor is 16. That makes the band 0.18 eV wide at half its height in the cold, and 0.30 eV at 300 K. The two states' parabolas cross 0.40 eV up, which is the classical barrier to capture without light. Any error in HSE06's gap passes into these energies. Stiff modes rule the phonons' mean energy, so the Huang–Rhys factor is a lower bound. In our tests of an earlier version of this method in GaN, emission peaks were 0.15 to 0.9 eV too low, or 4 to 26% of its gap.", "H₂ is taken as no richer than at 1000 K and 1 bar, and all else is at 0 K.", "The chemical potentials rest on energies at 0 K in r²SCAN+rVV10, by our DFT code, of the elements, the host and any competing phases, each relaxed within its symmetry and searched for lower magnetic states in small cells. Those phases were picked from lists of known and predicted crystals by earlier calculations and learned potentials' estimates, so one may have been missed. Unmeasured cells that seem to be only the host with a little of the guest weren't counted."], "on HSE06": ["Our DFT code then relaxed the perfect cell and three of the defect's structures in HSE06, on the same lattice but without dispersion forces. The perfect cell's atoms moved by up to 0.02 Å, which gained 0.14 eV, and the defect's structures were given the same moves beforehand. The valence-band top and the gap of 1.21 eV are HSE06's by our DFT code for the crystal's own cell, whose atoms were relaxed likewise, but on a k-mesh and with its symmetry kept. That widened the gap by 0.02 eV.", "At each structure's end our DFT code searched for a lower electronic state, with the net spin free. The atoms were held in that search, so it can miss a state that is lower only once they have moved. At a charge of −1 it found a state 0.10 eV lower, with a net moment of 0.0 μB, which isn't counted, since the host's atoms take moments in it.", "With r²SCAN+rVV10, VASP also relaxed the states that are stable or nearly so in a larger supercell, of 114 atoms whose images lie 15.4 Å apart, and corrected them likewise. That changed their energies by +0.02 eV at +1, +0.02 eV at 0 and −0.03 eV at −1. In that cell they and the perfect crystal were last relaxed with four k-points in place of one, which by itself changed their energies by up to 0.01 eV. HSE06 wasn't run in that cell, and its energies at those charges are given the same changes. Any other charge takes the change of the nearest one that was repeated.", "As the Fermi level rises through the gap, the defect's charge goes from +1 to 0. (+1/0) lies 0.80 eV above the valence-band top and 0.41 eV below the conduction-band bottom. No negative state was found to be stable in the gap (though the crossing (0/−1) lies only 0.14 eV inside the conduction band).", "At a charge of +1, it has 3 Mo at 2.00 Å. At a charge of 0, with one unpaired electron and 53% of the atoms' spin on one Mo, it has 2 Mo at 1.88 Å.", "The defect's own relaxation in HSE06 gained 0.00 eV at +1, 0.03 eV at 0 and 0.03 eV at −1.", "From H₂ gas at 1000 K and 1 bar, whatever else that would form, H⁺ costs 0.55 eV with the Fermi level at the valence-band top.", "At a charge of 0 the defect can capture a hole from the valence-band top, which frees 0.80 eV. The atoms then move, by 5.0 amu^½ Å in mass-weighted distance, and give 0.39 eV to phonons, so the emission peaks at 0.40 eV. By the forces that set off that motion, the phonons' mean energy is 16 meV, and so the Huang–Rhys factor is 25. That makes the band 0.18 eV wide at half its height in the cold, and 0.34 eV at 300 K. The two states' parabolas cross 0.10 eV up, which is the classical barrier to capture without light. Any error in HSE06's gap passes into these energies. Stiff modes rule the phonons' mean energy, so the Huang–Rhys factor is a lower bound. This hybrid's light, as it's calculated here, wasn't checked against measurement."], "on DD-RSH-CAM": ["Our DFT code then relaxed the perfect cell and three of the defect's structures in DD-RSH-CAM, on the same lattice but without dispersion forces. The perfect cell's atoms moved by up to 0.02 Å, which gained 0.09 eV, and the defect's structures were given the same moves beforehand. The valence-band top and the gap of 1.14 eV are DD-RSH-CAM's by our DFT code for the crystal's own cell, whose atoms were relaxed likewise, but on a k-mesh and with its symmetry kept. That widened the gap by 0.01 eV. DD-RSH-CAM's share of exact exchange falls from 100% at short range to 6% at long range, which is the inverse of the crystal's electronic permittivity, and is half way between at 0.4 Å. Where a band edge is made of d levels whose shell isn't full, DD-RSH-CAM's gap can be far too wide: by 1 to 3 eV in the monoxides from MnO to NiO (Liu et al., 2020, J. Phys.: Condens. Matter 32, 015502). In our tests it is 0.7 eV too wide in TiO₂, whose shell is empty, and in LiCoO₂, whose cobalt has no moment, it is 6.5 eV where HSE06 gives 4.2.", "At each structure's end our DFT code searched for a lower electronic state, with the net spin free. The atoms were held in that search, so it can miss a state that is lower only once they have moved. At a charge of −1 it found a state 0.17 eV lower, with a net moment of 0.0 μB, which isn't counted, since the host's atoms take moments in it.", "With r²SCAN+rVV10, VASP also relaxed the states that are stable or nearly so in a larger supercell, of 114 atoms whose images lie 15.4 Å apart, and corrected them likewise. That changed their energies by +0.02 eV at +1, +0.02 eV at 0 and −0.03 eV at −1. In that cell they and the perfect crystal were last relaxed with four k-points in place of one, which by itself changed their energies by up to 0.01 eV. DD-RSH-CAM wasn't run in that cell, and its energies at those charges are given the same changes. Any other charge takes the change of the nearest one that was repeated.", "As the Fermi level rises through the gap, the defect's charge goes from +1 to 0. (+1/0) lies 0.75 eV above the valence-band top and 0.39 eV below the conduction-band bottom. No negative state was found to be stable in the gap (though the crossing (0/−1) lies only 0.20 eV inside the conduction band).", "That puts (+1/0) 0.17 eV below HSE06's conduction-band bottom.", "At a charge of +1, it has 3 Mo at 1.99 to 2.01 Å. At a charge of 0, with one unpaired electron and 48% of the atoms' spin on one Mo, it has 2 Mo at 1.88 Å.", "The defect's own relaxation in DD-RSH-CAM gained 0.00 eV at +1, 0.03 eV at 0 and 0.02 eV at −1.", "From H₂ gas at 1000 K and 1 bar, whatever else that would form, H⁺ costs 0.56 eV with the Fermi level at the valence-band top.", "At a charge of 0 the defect can capture a hole from the valence-band top, which frees 0.75 eV. The atoms then move, by 5.0 amu^½ Å in mass-weighted distance, and give 0.37 eV to phonons, so the emission peaks at 0.38 eV. By the forces that set off that motion, the phonons' mean energy is 16 meV, and so the Huang–Rhys factor is 24. That makes the band 0.18 eV wide at half its height in the cold, and 0.33 eV at 300 K. The two states' parabolas cross 0.10 eV up, which is the classical barrier to capture without light. Any error in DD-RSH-CAM's gap passes into these energies. Stiff modes rule the phonons' mean energy, so the Huang–Rhys factor is a lower bound. This hybrid's light, as it's calculated here, wasn't checked against measurement."]}, "run_times": ["HSE06 single point, with a search for lower states, in our DFT code, 2 runs (54 to 55 atoms): 598 to 1,629 s each on 8 vCPUs (Intel Xeon).", "HSE06 relaxation, with a search for lower states, in our DFT code, 5 runs (54 to 55 atoms): 1,257 to 8,256 s each on 8 vCPUs (AMD EPYC, Intel Xeon).", "HSE06 band edges of the host in our DFT code, 2 runs (6 atoms): 17 to 36 s each on 16 vCPUs (Intel Xeon).", "HSE06 relaxation of the host's own cell in our DFT code (6 atoms): 12 s on 8 vCPUs (AMD EPYC).", "DD-RSH-CAM single point, with a search for lower states, in our DFT code, 2 runs (54 to 55 atoms): 334 to 1,794 s each on 8 vCPUs (AMD EPYC, Intel Xeon).", "DD-RSH-CAM relaxation, with a search for lower states, in our DFT code, 5 runs (54 to 55 atoms): 1,119 to 19,518 s each on 8 vCPUs (AMD EPYC, Intel Xeon).", "DD-RSH-CAM band edges of the host in our DFT code, 2 runs (6 atoms): 22 to 31 s each on 16 vCPUs (Intel Xeon).", "DD-RSH-CAM relaxation of the host's own cell in our DFT code (6 atoms): 12 s on 8 vCPUs (AMD EPYC).", "HSE06 single point of a reference in our DFT code (2 atoms): 5 s on 8 vCPUs (AMD EPYC).", "DD-RSH-CAM single point of a reference in our DFT code (2 atoms): 8 s on 8 vCPUs (AMD EPYC).", "r²SCAN+rVV10 single point, with a search for lower states, in our DFT code, 3 runs (54 to 55 atoms): 193 to 275 s each on 8 vCPUs (AMD EPYC, Intel Xeon).", "r²SCAN+rVV10 single point of a reference in our DFT code (2 atoms): 4 s on 8 vCPUs (AMD EPYC).", "G₀W₀ of the host in our DFT code (6 atoms): 17 s on 16 vCPUs (AMD EPYC).", "G₀W₀ of a doped supercell in our DFT code (55 atoms): 176 s on 16 vCPUs (Intel Xeon)."]}